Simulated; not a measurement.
{"formula": "C15H15NO6S", "space_group": "P-1", "property": "relaxed structure and formation energy", "method": {"name": "r²SCAN+rVV10", "program": "dft", "known_error": "On molecular and organic crystals with hydrogen in our tests, none with a Hubbard U, it put 14 formation energies 0.1 eV per atom below their measured enthalpies, and made volumes 5% too small, on average. Its competing phases and elements may have used any of our builds. Put on one zero, their energies agreed within 0.13 meV per atom in nine of ten, but about one magnetic run in fifty ended in another state."}, "notes": ["The hull is built from a list of measured and predicted phases of these elements, in the same method. Most of those were relaxed by a learned potential and then loosely by DFT, which in a few left the potential's cell as it was.", "The formation energy leaves out zero-point energy, which matters with so much hydrogen, and in our tests those of compounds rich in N–H bonds lay 0.06 to 0.19 eV per atom below their measured enthalpies.", "The cohesive energy is relative to free atoms, and not to free molecules.", "An organic compound can lie far above the hull and still keep, since its bonds change only over high barriers.", "The groups are judged by their atoms' distances, and leave out bonds to metals.", "A label such as C1 counts that element's sites, in the structure's order.", "The formation energy is relative to graphite, H₂ molecules, O₂ molecules, N₂ molecules and orthorhombic S₈.", "Our list of phases has no other structure of this formula, so none was compared.", "In a crystal of molecules, the gap in r²SCAN+rVV10 was typically 35 to 45% narrower than by G₀W₀ in our tests."], "structure": {"cell": {"a": 7.616, "b": 9.731, "c": 11.293, "alpha": 67.11, "beta": 74.31, "gamma": 74.65}, "sites": [["C", "2i", 0.0112, 0.0313, 0.1588], ["C", "2i", 0.0196, 0.7946, 0.5993], ["C", "2i", 0.0453, 0.1631, 0.2838], ["C", "2i", 0.1261, 0.6786, 0.3688], ["C", "2i", 0.1745, 0.822, 0.5078], ["C", "2i", 0.238, 0.4843, 0.9323], ["C", "2i", 0.2339, 0.7632, 0.3986], ["C", "2i", 0.2626, 0.5924, 0.9752], ["C", "2i", 0.33, 0.4826, 0.8084], ["C", "2i", 0.3787, 0.6968, 0.8971], ["C", "2i", 0.4019, 0.8142, 0.9434], ["C", "2i", 0.4009, 0.8013, 0.3374], ["C", "2i", 0.4486, 0.5843, 0.7281], ["C", "2i", 0.4545, 0.8861, 0.4017], ["C", "2i", 0.4724, 0.6899, 0.7736], ["H", "2i", -0.0062, 0.1324, 0.0728], ["H", "2i", -0.0172, 0.7372, 0.3664], ["H", "2i", 0.0664, 0.2711, 0.4108], ["H", "2i", 0.0735, 0.0483, 0.8301], ["H", "2i", 0.1241, 0.5663, 0.4439], ["H", "2i", 0.1577, 0.9799, 0.1508], ["H", "2i", 0.1504, 0.402, 0.9941], ["H", "2i", 0.1892, 0.5956, 0.0711], ["H", "2i", 0.188, 0.6641, 0.2744], ["H", "2i", 0.3083, 0.9486, 0.5657], ["H", "2i", 0.3108, 0.81, 0.0371], ["H", "2i", 0.372, 0.9276, 0.872], ["H", "2i", 0.4362, 0.2302, 0.2869], ["H", "2i", 0.455, 0.2021, 0.046], ["H", "2i", 0.518, 0.5815, 0.6313], ["O", "2i", 0.0518, 0.9288, 0.7243], ["O", "2i", 0.1504, 0.2734, 0.841], ["O", "2i", 0.1775, 0.2069, 0.2006], ["O", "2i", 0.2969, 0.4138, 0.6141], ["O", "2i", 0.4004, 0.0666, 0.6271], ["O", "2i", 0.4896, 0.2247, 0.7718], ["N", "2i", 0.3077, 0.8987, 0.5014], ["S", "2i", 0.2956, 0.3504, 0.7522]], "relaxed_in": "r²SCAN+rVV10", "before_relaxation": {"source": "a measured one from the Crystallography Open Database", "space_group": "P-1", "cell": {"a": 7.77, "b": 9.833, "c": 11.449, "alpha": 68.14, "beta": 73.03, "gamma": 76.07}, "sites": [["C", "2i", 0.0112, 0.0317, 0.167], ["C", "2i", 0.0232, 0.7919, 0.593], ["C", "2i", 0.0464, 0.1633, 0.2915], ["C", "2i", 0.1468, 0.6671, 0.3666], ["C", "2i", 0.1795, 0.8174, 0.5047], ["C", "2i", 0.2376, 0.4774, 0.9344], ["C", "2i", 0.2476, 0.7574, 0.396], ["C", "2i", 0.2629, 0.584, 0.978], ["C", "2i", 0.3224, 0.4812, 0.8089], ["C", "2i", 0.3729, 0.6913, 0.8992], ["C", "2i", 0.3984, 0.8067, 0.9467], ["C", "2i", 0.4115, 0.7973, 0.3375], ["C", "2i", 0.4344, 0.5862, 0.7275], ["C", "2i", 0.4583, 0.8855, 0.401], ["C", "2i", 0.4595, 0.6897, 0.7738], ["H", "2i", 0.004, 0.119, 0.091], ["H", "2i", 0.022, 0.714, 0.362], ["H", "2i", 0.047, 0.267, 0.416], ["H", "2i", 0.072, 0.035, 0.825], ["H", "2i", 0.138, 0.572, 0.435], ["H", "2i", 0.142, 0.984, 0.158], ["H", "2i", 0.162, 0.405, 0.99], ["H", "2i", 0.202, 0.581, 0.068], ["H", "2i", 0.205, 0.653, 0.284], ["H", "2i", 0.304, 0.938, 0.552], ["H", "2i", 0.319, 0.804, 0.027], ["H", "2i", 0.379, 0.905, 0.889], ["H", "2i", 0.467, 0.237, 0.282], ["H", "2i", 0.475, 0.207, 0.043], ["H", "2i", 0.489, 0.587, 0.643], ["O", "2i", 0.0508, 0.9266, 0.7168], ["O", "2i", 0.1425, 0.2746, 0.8395], ["O", "2i", 0.1801, 0.2037, 0.2107], ["O", "2i", 0.2956, 0.4094, 0.6172], ["O", "2i", 0.4003, 0.0634, 0.6278], ["O", "2i", 0.4727, 0.2295, 0.7712], ["N", "2i", 0.3099, 0.8968, 0.4988], ["S", "2i", 0.2891, 0.3492, 0.7524]]}}, "values": {"formation_energy_eV_per_atom": -0.311, "energy_above_hull_meV_per_atom": 240, "cohesive_energy_eV_per_atom": 4.93, "band_gap_eV": 2.65, "gap_is_direct": false, "least_direct_gap_eV": 2.69, "density_g_per_cm3": 1.53, "volume_Å3_per_atom": 9.61, "magnetic_order": "none", "covalent_groups_of_non_metals_per_formula_unit": {"C15H15NO6S": 1}, "dimensions_of_bonding": 0, "is_polar": false, "nearest_neighbours_Å": {"H–N": 1.02, "C–H": 1.08, "C–O": 1.22, "C–C": 1.35, "O–S": 1.43}, "neighbours": {"C1": "3 H at 1.09 Å and 1 O at 1.44 Å", "C2, C6, C8, C13 and C15": "1 H at 1.08 to 1.09 Å and 2 C at 1.35 to 1.45 Å (C–C–C 119 to 128°)", "C3": "2 O at 1.22 and 1.34 Å and 1 C at 1.45 Å", "C4 and C11": "3 H at 1.09 Å and 1 C at 1.48 to 1.49 Å", "C5": "2 C at 1.35 and 1.47 Å and 1 N at 1.38 Å", "C7 and C10": "3 C at 1.35 to 1.49 Å", "C9": "2 C at 1.39 and 1.40 Å (122° apart) and 1 S at 1.74 Å", "C12": "2 C at 1.35 and 1.48 Å and 1 O at 1.36 Å", "C14": "1 O at 1.22 Å, 1 N at 1.37 Å and 1 C at 1.48 Å", "H1, H2, H3, H4, H5, H6, H7, H8, H9, H11, H12, H13, H14 and H15": "1 C at 1.08 to 1.09 Å", "H10": "1 N at 1.02 Å, facing 1 O at 1.90 Å (N–H···O 155°)", "O1": "2 C at 1.34 and 1.44 Å (114° apart)", "O2 and O4": "1 S at 1.43 to 1.44 Å", "O3 and O5": "1 C at 1.22 Å", "O6": "1 C at 1.36 Å and 1 S at 1.65 Å (C–O–S 117°)", "N": "1 H at 1.02 Å and 2 C at 1.37 and 1.38 Å (C–N–C 110°)", "S": "3 O (1 at 1.43, 1 at 1.44 and 1 at 1.65 Å, the nearest two 121° apart) and 1 C at 1.74 Å"}, "lowest_mixture_of_other_formulas": [{"formula": "H2O", "space_group": "R-3", "share_of_atoms": 0.421, "formation_energy_eV_per_atom": -1.067, "structure_is_from": "the Materials Project"}, {"formula": "C", "share_of_atoms": 0.39}, {"formula": "(NH4)2CO3·H2O", "space_group": "Pnma", "share_of_atoms": 0.075, "formation_energy_eV_per_atom": -0.855, "structure_is_from": "OQMD"}, {"formula": "(NH4)2S5", "space_group": "P2_1/c", "share_of_atoms": 0.066, "formation_energy_eV_per_atom": -0.3, "structure_is_from": "the Materials Project"}, {"formula": "(NH4)2S", "space_group": "Fm-3m", "share_of_atoms": 0.048, "formation_energy_eV_per_atom": -0.377, "structure_is_from": "OQMD"}], "energy_above_that_mixture_meV_per_atom": 240}, "measured": ["Measured at 133 K: a = 7.770 Å, b = 9.833 Å, c = 11.449 Å, α = 68.14°, β = 73.03° and γ = 76.07° (Schulze et al., Organic & biomolecular chemistry, 2019; COD 7156913). The relaxed volume is 4.9% smaller. In the measured cell, the relaxed fractional coordinates put every atom but H within 0.18 Å of its measured place, and every H within 0.34 Å. A measured place of H is often rough, above all where it was found with X-rays, which hardly see H and put it too near the atom that it is bonded to."], "notes_on_the_results": {"notes": ["DFT reaches this structure both by itself and after a learned potential has taken the relaxation's first steps. No distortion of lower symmetry was looked for, except any that an order of spins or orbitals brings, so the crystal may be unstable against one.", "The strongest bonds, judged by their lengths, form separate C₁₅H₁₅O₆NS groups, and the shortest contact between those is H–O at 1.90 Å. Between atoms other than H it is O–N at 2.85 Å.", "No moments survive from a start with parallel spins.", "The band gap is indirect, from Γ to the zone-boundary point k = (0, 0.5, 0.5). The least direct gap lies at Γ. Here k is in the reciprocal axes of the conventional cell."]}, "run_times": {"relaxation_and_ground_state": ["The learned potential PET-MAD, first guess at the structure, which DFT may not use (76 atoms): 67 s on 4 vCPUs (AMD EPYC).", "r²SCAN+rVV10 single point, 2 runs (76 atoms, 12 k-points, spin-polarised): 11 to 23 s each on 16 vCPUs.", "r²SCAN+rVV10 relaxation, 4 runs (76 atoms): from 5 s (12 k-points, 2 steps) to 53 s (60 k-points, 2 steps) on 16 vCPUs, summing to 1.8 min.", "r²SCAN+rVV10 single point with band energies, 2 runs (76 atoms, 12 k-points): 18 s (bands at 30 k-points) and 22 s (bands at 94 k-points) on 16 vCPUs.", "Together these used 53 vCPU-minutes."]}}